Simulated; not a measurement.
{"material": "amorphous SiO₂/largely crystalline HfO₂ with an oxide layer of B, at 10.9×10¹⁴ cations/cm²", "family": "thinner and thicker dipole layers between amorphous silica and largely crystalline hafnia", "design": {"dopant": "B", "codopant": null, "share": 50, "cations": 12}, "added_cations_1e14_per_cm2": {"B": 10.88}, "method": "Learned potentials made this structure. NEP89 quenched the two films, and PET-MAD relaxed them, and then, with every mass set to 25 u, melted the middle of the stack at 5000 K, held it at 3200 K for 4.5 ps, cooled it to 1400 K in 9 ps and then to 100 K, and relaxed it. r²SCAN at 500 eV (PAW, Γ point, dipole correction) then relaxed it for up to 12 steps, towards 0.12 eV/Å. Atoms tagged 0 stayed where the potentials put them, and those tagged 2 moved as one body. The undoped stacks' and crystalline oxides' values were calculated beforehand in the DFT code, with the same PAW files. A threshold shift is the vacuum step of a blank, which is the same stack with a layer of HfO₂, less this stack's. The blank's layer has as many cations as this one. What HSE06 adds to the blank is taken from a blank with eight. No cell was tested for whether bonds still join the silica to the hafnia.", "check_against_measurements": "At this dose the method failed its check. With La, Al and Y, mean shifts from the blank were 0.37 V off, where predicting no shift gives 0.29, though the three came out in the measured order. From the stack with no layer, which wasn't the check's zero, they were 0.20 V off. The measured values were interpolated or scaled from other doses, and the other elements and quantities are unchecked at this one. No measured shift was compared for B.", "limits": "There is no silicon channel, gate metal or fixed charge, and the layer was put at the interface by hand. The potentials have no explicit long-range electrostatics. PET-MAD's energies favour large dipoles more than r²SCAN's do, so it probably exaggerates differences between layers. The slab's free faces can set its gap. The melt's height is fixed by an assumed volume for each oxide, which the added thickness mostly repeats.", "note": "This is one small glass. Its step scatters from glass to glass by 0.6 to 1.2 V, depending on the layer, so only the mean of many is a prediction. A state's shares are as the DFT code divides it among the atoms, and another division would give other shares.", "zero_of_the_shifts": "The blank only adds HfO₂ to HfO₂, which should shift nothing, yet its vacuum step lies 0.41 ± 0.05 V from that of the stack with no layer, for an unknown cause. So the zero of these shifts is unsure by about that much, and those from the blank were mostly more negative than the measured ones. This layer's mean shift is negative from the blank and positive from the stack with no layer, so the calculation doesn't show which way it moves a threshold.", "threshold_shift_of_all_cells_V": {"mean": -0.184, "standard_error": 0.105, "cells": 127, "mean_from_the_stack_with_no_layer": 0.22}, "r2SCAN": {"vacuum_step_hafnia_less_silica_eV": -1.648, "slab_gap_eV": 4.054, "highest_filled_state_shares": {"Si": 0.01, "O": 0.94, "Hf": 0.02, "B": 0.03}, "lowest_empty_state_shares": {"Si": 0.0, "O": 0.4, "Hf": 0.6, "B": 0.0}, "threshold_shift_V": 0.143, "largest_force_left_eV_per_angstrom": 0.072, "dopants": {"B": {"effective_coordination_number": 2.99, "oxygen_bond_angstrom": 1.371, "share_of_its_oxygens_on_Si": 0.47, "share_of_its_oxygens_on_Hf": 0.33}}, "Si_O_Si_bridges": 41, "oxygens_on_one_Si": 14, "O_O_bonds": 0}, "structure_from_the_learned_potentials": {"cell_angstrom": [10.5, 10.5, 30.0], "elements": "Si O Si O O O O O O Si O O Si O O O Si O O O Si O O O Si O O O O O Si O Si Si Si Si Si Si O O O O O Si Si O O O Si O O Si O Si Si O O Si O Si O O O O Si O O O O O Si O O Hf O O O O O O O O Hf Hf O Hf O O Hf O O O O O O O O O Hf Hf Hf Hf Hf Hf Hf O Hf O O O O O Hf Hf Hf Hf O O O Hf O O O Hf O O O Hf O O O O O Hf Hf O O O O Hf O Hf O O O O B O O O B B B B O O O O B O B O B B O O O O O O B B O B", "tags": "001010011000010001111111000001010000111000110110110101100110010001101110211221221112112121212112221212111221111211212211222211222212122112121221111111111111111111111111111111", "positions_angstrom": [[4.132, 8.754, 6.072], [2.688, 8.373, 5.37], [3.917, 8.693, 13.642], [7.721, 10.191, 6.433], [9.466, 7.896, 14.13], [3.812, 10.216, 6.679], [1.936, 1.716, 6.19], [4.244, 2.72, 10.417], [2.962, 4.701, 15.585], [5.612, 3.394, 6.783], [0.353, 2.418, 8.28], [10.269, 0.332, 6.786], [8.254, 7.881, 8.607], [9.313, 2.792, 10.488], [8.756, 3.938, 8.042], [3.432, 5.638, 8.49], [9.342, 2.672, 8.873], [1.818, 3.195, 10.197], [3.586, 7.314, 12.902], [6.639, 1.768, 10.286], [5.909, 6.831, 14.388], [6.181, 4.29, 10.951], [3.612, 9.974, 12.702], [1.29, 5.885, 9.608], [0.407, 1.832, 6.741], [3.043, 1.366, 8.459], [9.001, 9.326, 8.59], [4.945, 4.82, 6.36], [0.233, 7.231, 5.691], [5.45, 8.383, 14.037], [9.237, 6.753, 6.13], [2.944, 7.699, 10.425], [8.638, 3.799, 6.415], [2.546, 6.866, 9.115], [3.883, 5.871, 6.935], [1.753, 7.31, 6.217], [2.472, 6.95, 11.848], [6.359, 0.43, 11.156], [7.446, 9.791, 10.872], [9.83, 2.774, 5.914], [2.514, 5.866, 6.04], [5.71, 3.415, 8.388], [0.165, 4.695, 11.569], [1.501, 4.698, 10.694], [7.04, 8.724, 6.214], [6.36, 0.79, 12.725], [2.66, 0.753, 10.975], [8.46, 1.379, 8.395], [5.732, 3.08, 9.974], [8.006, 9.696, 15.598], [4.424, 7.41, 6.96], [10.455, 8.517, 13.013], [5.634, 8.903, 5.409], [6.701, 4.395, 12.499], [9.582, 3.578, 11.91], [9.16, 6.843, 7.753], [8.917, 5.226, 5.702], [2.891, 2.005, 9.95], [8.219, 7.656, 10.217], [3.354, 1.25, 6.891], [6.888, 8.104, 7.735], [1.028, 7.484, 12.359], [7.098, 3.296, 6.118], [4.581, 2.198, 6.379], [8.854, 0.055, 7.545], [0.885, 8.05, 17.372], [9.977, 3.275, 15.498], [1.863, 7.658, 7.837], [8.303, 4.399, 12.412], [6.213, 5.79, 13.169], [8.48, 8.149, 15.398], [8.114, 7.74, 5.467], [9.169, 1.496, 24.576], [6.958, 1.496, 18.936], [5.941, 3.266, 18.953], [6.36, 1.494, 24.626], [9.17, 4.998, 24.574], [5.371, 8.604, 20.805], [1.43, 3.245, 22.815], [3.925, 8.494, 24.577], [4.723, 6.206, 15.258], [0.132, 5.165, 20.539], [1.623, 8.562, 19.108], [10.464, 10.243, 24.203], [10.118, 2.684, 13.158], [4.437, 3.379, 20.406], [3.92, 1.501, 24.572], [5.35, 5.207, 20.389], [7.798, 1.496, 23.103], [3.035, 3.397, 19.086], [3.961, 6.744, 22.617], [5.466, 10.177, 18.544], [9.176, 8.497, 24.577], [7.817, 6.779, 19.093], [2.573, 6.735, 19.068], [3.917, 4.998, 24.578], [6.359, 4.994, 24.627], [3.955, 3.252, 22.617], [6.264, 5.266, 18.408], [5.214, 6.745, 24.203], [6.765, 8.484, 19.351], [2.549, 4.996, 23.101], [9.47, 3.284, 20.451], [9.187, 6.609, 20.556], [4.115, 6.816, 20.445], [6.68, 3.245, 22.814], [10.467, 6.745, 24.199], [8.526, 2.777, 18.713], [5.259, 1.422, 20.5], [0.174, 1.631, 20.961], [7.742, 4.836, 17.17], [9.206, 3.244, 22.62], [1.704, 4.853, 19.249], [9.471, 3.995, 17.251], [7.797, 4.996, 23.103], [4.196, 10.242, 20.539], [9.209, 10.244, 22.619], [1.111, 4.996, 24.624], [8.145, 4.845, 20.97], [9.397, 10.204, 20.523], [1.11, 1.494, 24.63], [6.366, 8.497, 24.629], [6.684, 10.244, 22.811], [5.21, 3.246, 24.201], [4.706, 4.947, 17.227], [8.07, 10.092, 19.067], [6.685, 6.746, 22.816], [5.217, 10.244, 24.201], [1.433, 10.246, 22.815], [3.96, 10.242, 22.62], [10.42, 8.236, 20.137], [9.21, 6.747, 22.617], [0.825, 10.499, 19.576], [2.552, 8.496, 23.103], [2.546, 1.496, 23.104], [2.544, 1.185, 20.863], [2.86, 5.058, 21.001], [1.436, 6.747, 22.809], [0.106, 5.786, 17.622], [10.46, 3.244, 24.203], [7.257, 1.023, 17.018], [7.802, 8.496, 23.104], [1.117, 8.494, 24.626], [2.774, 8.574, 20.941], [7.239, 7.128, 15.238], [3.206, 2.397, 15.97], [1.828, 9.835, 14.699], [9.225, 7.519, 16.686], [1.569, 3.196, 14.406], [1.923, 0.484, 15.446], [3.028, 1.057, 16.023], [8.396, 8.818, 10.99], [2.549, 3.431, 15.333], [4.155, 5.253, 16.054], [2.63, 5.345, 11.676], [5.323, 7.17, 18.722], [0.778, 9.682, 13.828], [9.47, 9.01, 11.815], [3.713, 0.02, 11.456], [2.848, 8.915, 14.841], [4.255, 10.279, 17.848], [4.062, 0.351, 16.651], [6.69, 1.764, 13.63], [10.42, 7.108, 17.19], [7.336, 1.385, 14.75], [8.069, 8.498, 21.03], [8.106, 1.473, 20.875], [0.308, 3.454, 18.75], [4.88, 10.388, 10.749], [3.212, 9.871, 18.661], [0.207, 3.041, 14.367], [7.521, 0.508, 15.803], [6.314, 3.08, 13.392], [1.258, 1.005, 20.416]]}, "structure_after_r2SCAN": {"cell_angstrom": [10.5, 10.5, 30.0], "elements": "Si O Si O O O O O O Si O O Si O O O Si O O O Si O O O Si O O O O O Si O Si Si Si Si Si Si O O O O O Si Si O O O Si O O Si O Si Si O O Si O Si O O O O Si O O O O O Si O O Hf O O O O O O O O Hf Hf O Hf O O Hf O O O O O O O O O Hf Hf Hf Hf Hf Hf Hf O Hf O O O O O Hf Hf Hf Hf O O O Hf O O O Hf O O O Hf O O O O O Hf Hf O O O O Hf O Hf O O O O B O O O B B B B O O O O B O B O B B O O O O O O B B O B", "tags": "001010011000010001111111000001010000111000110110110101100110010001101110211221221112112121212112221212111221111211212211222211222212122112121221111111111111111111111111111111", "positions_angstrom": [[4.132, 8.754, 6.072], [2.688, 8.373, 5.37], [3.915, 8.687, 13.613], [7.721, 10.191, 6.433], [9.522, 7.683, 14.073], [3.812, 10.216, 6.679], [1.936, 1.716, 6.19], [4.256, 2.7, 10.429], [3.062, 4.545, 15.141], [5.612, 3.394, 6.783], [0.353, 2.418, 8.28], [10.269, 0.332, 6.786], [8.254, 7.881, 8.607], [9.279, 2.825, 10.467], [8.756, 3.938, 8.042], [3.432, 5.638, 8.49], [9.342, 2.672, 8.873], [1.835, 3.201, 10.167], [3.628, 7.306, 12.863], [6.628, 1.712, 10.246], [5.872, 6.818, 14.321], [6.228, 4.237, 10.943], [3.582, 9.962, 12.682], [1.29, 5.89, 9.624], [0.407, 1.832, 6.741], [3.043, 1.366, 8.459], [9.001, 9.326, 8.59], [4.945, 4.82, 6.36], [0.233, 7.231, 5.691], [5.451, 8.393, 14.014], [9.237, 6.753, 6.13], [2.974, 7.699, 10.407], [8.638, 3.799, 6.415], [2.546, 6.866, 9.115], [3.883, 5.871, 6.935], [1.753, 7.31, 6.217], [2.513, 6.933, 11.817], [6.314, 0.402, 11.145], [7.43, 9.777, 10.931], [9.83, 2.774, 5.914], [2.514, 5.866, 6.04], [5.71, 3.415, 8.388], [0.223, 4.659, 11.609], [1.529, 4.69, 10.695], [7.04, 8.724, 6.214], [6.208, 0.831, 12.692], [2.645, 0.75, 10.962], [8.46, 1.379, 8.395], [5.743, 3.046, 9.965], [8.125, 9.552, 15.445], [4.424, 7.41, 6.96], [10.456, 8.423, 12.984], [5.634, 8.903, 5.409], [6.746, 4.387, 12.485], [9.582, 3.584, 11.879], [9.16, 6.843, 7.753], [8.917, 5.226, 5.702], [2.899, 2.002, 9.946], [8.187, 7.651, 10.212], [3.354, 1.25, 6.891], [6.888, 8.104, 7.735], [1.064, 7.456, 12.304], [7.098, 3.296, 6.118], [4.581, 2.198, 6.379], [8.854, 0.055, 7.545], [0.925, 7.629, 17.108], [10.054, 2.947, 15.394], [1.863, 7.658, 7.837], [8.347, 4.472, 12.39], [6.17, 5.766, 13.112], [8.517, 7.982, 15.31], [8.114, 7.74, 5.467], [9.077, 1.079, 24.367], [6.845, 1.129, 18.76], [5.823, 2.89, 18.75], [6.268, 1.076, 24.417], [9.078, 4.581, 24.364], [5.28, 8.2, 20.604], [1.338, 2.828, 22.605], [3.834, 8.077, 24.368], [4.695, 6.23, 15.227], [0.035, 4.77, 20.363], [1.55, 8.168, 18.878], [10.372, 9.826, 23.994], [10.046, 2.557, 13.036], [4.317, 2.994, 20.185], [3.828, 1.084, 24.363], [5.244, 4.813, 20.184], [7.706, 1.078, 22.894], [2.954, 3.043, 18.821], [3.869, 6.327, 22.408], [5.372, 9.791, 18.357], [9.084, 8.079, 24.367], [7.695, 6.371, 18.903], [2.483, 6.332, 18.883], [3.825, 4.581, 24.368], [6.267, 4.577, 24.418], [3.863, 2.834, 22.408], [6.173, 4.868, 18.184], [5.122, 6.328, 23.994], [6.664, 8.085, 19.138], [2.457, 4.579, 22.892], [9.381, 2.887, 20.261], [9.09, 6.205, 20.344], [4.034, 6.42, 20.234], [6.588, 2.828, 22.604], [10.375, 6.328, 23.989], [8.416, 2.407, 18.538], [5.136, 1.032, 20.298], [0.072, 1.222, 20.754], [7.668, 4.469, 16.962], [9.114, 2.827, 22.41], [1.605, 4.47, 19.058], [9.388, 3.628, 17.086], [7.705, 4.578, 22.893], [4.098, 9.836, 20.336], [9.117, 9.826, 22.41], [1.019, 4.578, 24.415], [8.049, 4.438, 20.759], [9.288, 9.798, 20.304], [1.018, 1.077, 24.421], [6.274, 8.079, 24.419], [6.592, 9.827, 22.602], [5.118, 2.828, 23.992], [4.689, 4.604, 16.914], [7.968, 9.701, 18.851], [6.593, 6.329, 22.607], [5.125, 9.826, 23.992], [1.342, 9.828, 22.605], [3.868, 9.825, 22.411], [10.315, 7.803, 19.842], [9.118, 6.329, 22.407], [0.724, 10.078, 19.38], [2.461, 8.079, 22.894], [2.454, 1.078, 22.894], [2.44, 0.772, 20.656], [2.761, 4.622, 20.796], [1.344, 6.33, 22.6], [-0.0, 5.434, 17.447], [10.368, 2.827, 23.994], [7.102, 0.728, 16.838], [7.71, 8.078, 22.895], [1.025, 8.076, 24.417], [2.677, 8.177, 20.725], [7.219, 7.046, 15.157], [3.282, 2.264, 15.688], [1.781, 9.757, 14.685], [9.186, 7.29, 16.613], [1.575, 3.01, 14.165], [1.854, 0.393, 15.455], [3.019, 0.957, 15.918], [8.37, 8.793, 11.008], [2.615, 3.265, 15.014], [4.168, 5.089, 15.783], [2.684, 5.332, 11.643], [5.212, 6.777, 18.522], [0.73, 9.595, 13.828], [9.451, 8.954, 11.829], [3.69, 0.003, 11.435], [2.833, 8.868, 14.802], [4.166, 9.986, 17.677], [4.019, 0.264, 16.594], [6.722, 1.731, 13.589], [10.382, 6.765, 17.009], [7.454, 1.245, 14.618], [7.98, 8.099, 20.812], [8.0, 1.052, 20.679], [0.213, 3.066, 18.58], [4.848, 10.34, 10.719], [3.118, 9.494, 18.431], [0.222, 2.821, 14.215], [7.54, 0.312, 15.639], [6.446, 3.078, 13.416], [1.153, 0.591, 20.214]]}, "run_times": ["melt and quench of 2 cells with the learned potential PET-MAD, 64 runs (174 atoms): 2,327 to 4,877 s each on 4 vCPUs (AMD EPYC, Intel Xeon).", "r²SCAN relaxation, 128 runs (174 atoms): 106 to 581 s each on 16 vCPUs (AMD EPYC, Intel Xeon).", "HSE06 single point, 4 runs (174 atoms): 406 to 969 s each on 16 vCPUs (AMD EPYC, Intel Xeon)."]}